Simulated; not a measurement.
{"formula": "Cu2PdTe4", "space_group": "Imma", "property": "Bader charges", "method": {"name": "r²SCAN, with Bader's analysis of the density", "program": "our DFT code", "known_error": "In our tests on over 100 crystals, our DFT code's and VASP's mean charges of an element differed by 0.01 e in the median, and by about 0.3 e at most, in perchlorates, where our DFT code's match a calculation with all the electrons."}, "notes": ["Sites are numbered by element in the order of the structure's list, and are given only where an element's atoms differ by 0.05 e or more.", "A Bader charge is not an oxidation state: in a salt it's usually smaller, and in an alloy it also counts how the atoms share the space.", "Our own script averages the atoms' charges, and gives any maximum of the density on a bond between two like atoms of a non-metal or metalloid to those atoms.", "Electrons between the atoms, as in an electride, count as an atom's unless the density has a maximum there.", "The values leave out spin–orbit coupling."], "values": {"mean_charges_e": {"Cu": 0.22, "Pd": -0.11, "Te": -0.08}, "charges_of_unlike_sites_e": {"Cu1": 0.27, "Cu2": 0.18, "Te1": -0.12, "Te2": -0.04}, "mean_basin_volumes_Å3": {"Cu": 15.0, "Pd": 17.9, "Te": 30.7}}, "structure": {"cell": {"a": 7.605, "b": 8.024, "c": 11.192}, "sites": [["Cu", "4c", 0.25, 0.25, 0.25], ["Cu", "4e", 0, 0.25, 0.6357], ["Pd", "4a", 0, 0, 0], ["Te", "8h", 0, 0.0151, 0.2415], ["Te", "8i", 0.2381, 0.25, 0.0088]], "relaxed_in": "r²SCAN", "starting_structure": "a calculated one from the Alexandria database"}, "ground_state": {"method": "r²SCAN", "program": "our DFT code", "energy_above_hull_meV_per_atom": 68, "magnetic_order": "none"}, "run_times": {"this_property": ["Our DFT code, r²SCAN single point with Bader charges (14 atoms, 300 k-points): 25 s on 16 vCPUs (Intel Xeon)."]}}